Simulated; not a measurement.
{"formula": "YBO3", "space_group": "P-1", "property": "elastic stiffness", "method": {"name": "r²SCAN, from the stresses under strains of about 1% with the atoms relaxed, at 0 K", "program": "dft", "known_error": "In our tests of r²SCAN on semiconductors and insulators without moments, the bulk modulus was typically 6% from the measured one (167 crystals), and the shear modulus 4%, mostly too high (57)."}, "notes": ["The constants are the independent ones, in Voigt's notation, with x along a and y in the plane of a and b.", "The first three moduli are a polycrystal's, as Hill's means of Reuss's and Voigt's bounds, and they give the sound speeds and the Debye temperature. The hydrostatic bulk modulus is a single crystal's, in the limit of zero pressure. The minimum conductivity is Cahill's estimate of what vibrations alone would carry in the same solid fully disordered, at high temperature, and isn't the crystal's.", "An elastically stable crystal can still have unstable vibrations.", "The remaining notes are on the crystal's structure and ground state.", "The gap in r²SCAN is typically 20 to 30% too narrow, by our tests."], "caution": "Some of these results are doubtful; see the notes after them.", "values": {"bulk_modulus_GPa": 114, "shear_modulus_GPa": 60.0, "young_modulus_GPa": 153, "poisson_ratio": 0.28, "elastically_stable": true, "elastic_constants_GPa": {"C11": 270, "C12": 83.3, "C13": 95.9, "C22": 276, "C23": 53.3, "C33": 229, "C44": 38.9, "C55": 59.0, "C66": 70.6, "C14": 4.0, "C15": -55.4, "C16": -41.2, "C24": -10.1, "C25": 2.6, "C26": -50.3, "C34": -16.0, "C35": -56.4, "C36": -8.0, "C45": 1.4, "C46": -4.2, "C56": -6.8}, "density_g_per_cm3": 4.41, "hydrostatic_bulk_modulus_GPa": 90.6, "bulk_modulus_bounds_GPa": [90.6, 138], "shear_modulus_bounds_GPa": [50.2, 69.8], "universal_anisotropy_index": 2.5, "bulk_over_shear_modulus": 1.9, "young_moduli_along_x_y_z_GPa": [170, 215, 155], "linear_compressibilities_along_x_y_z_per_TPa": [3.81, 2.61, 4.61], "longitudinal_sound_speed_km_per_s": 6.64, "transverse_sound_speed_km_per_s": 3.69, "mean_sound_speed_km_per_s": 4.11, "debye_temperature_K": 548, "minimum_lattice_thermal_conductivity_W_per_m_K": 1.6}, "measured": ["Measured on YBO3 (monoclinic pseudo-vaterite, C2/c): bulk modulus 164 GPa (high-pressure powder XRD)."], "structure": {"cell": {"a": 6.132, "b": 6.361, "c": 6.36, "alpha": 92.44, "beta": 107.81, "gamma": 107.58}, "sites": [["Y", "2i", 0.0507, 0.2699, 0.3399], ["Y", "2i", 0.4412, 0.8182, 0.2215], ["B", "2i", 0.0213, 0.2388, 0.785], ["B", "2i", 0.4828, 0.2788, 0.2664], ["O", "2i", 0.0392, 0.775, 0.027], ["O", "2i", 0.0897, 0.6446, 0.3699], ["O", "2i", 0.1531, 0.1255, 0.7179], ["O", "2i", 0.3693, 0.1282, 0.3852], ["O", "2i", 0.3832, 0.7957, 0.8396], ["O", "2i", 0.4391, 0.474, 0.2573]], "relaxed_in": "r²SCAN", "starting_structure": "a guess, made by putting other elements into another crystal's structure, and relaxing or resizing it with learned potentials"}, "ground_state": {"method": "r²SCAN", "program": "dft", "energy_above_hull_meV_per_atom": 23, "magnetic_order": "none"}, "notes_on_the_results": {"notes": ["The crystal is so anisotropic that its polycrystal's moduli are only a rough guide.", "The remaining notes are on the crystal's structure and ground state.", "The crystal lies 23 meV per atom above another structure of this formula, one from the Materials Project in space group Cmcm."]}, "run_times": {"this_property": ["r²SCAN relaxation in a fixed cell for the elastic constants, 13 runs (20 atoms, 96 k-points): from 8 s to 38 s (both of those: 5 steps) on 16 vCPUs, summing to 3.5 min."]}}